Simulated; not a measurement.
{"formula": "RuAs3", "space_group": "P-1", "property": "relaxed structure and formation energy", "method": {"name": "r²SCAN", "program": "dft", "known_error": "On compounds other than oxides and halides in our tests, it missed measured formation enthalpies by 0.06 eV per atom and volumes by 1.6% on average. Its competing phases and elements may have used any of our builds. Put on one zero, their energies agreed within 0.13 meV per atom in nine of ten, but about one magnetic run in fifty ended in another state."}, "notes": ["A learned potential took the relaxation's first steps, and DFT finished it. No distortion of lower symmetry was looked for, except any that an order of spins or orbitals brings, so the crystal may be unstable against one.", "The hull is built from a list of measured and predicted phases of these elements, in the same method. Most of those were relaxed by a learned potential and then loosely by DFT, which in a few left the potential's cell as it was.", "In our tests the cohesive energies of 22 transition metals missed by 0.4 eV per atom on average, and a compound carries its elements' errors in proportion.", "A label such as Ru1 counts that element's sites, in the structure's order.", "The formation energy is relative to hcp Ru and black As (not its usual form).", "Our list of phases has no other structure of this formula, so none was compared."], "values": {"formation_energy_eV_per_atom": -0.311, "energy_above_hull_meV_per_atom": 27, "cohesive_energy_eV_per_atom": 4.04, "band_gap_eV": 0.73, "gap_is_direct": false, "least_direct_gap_eV": 1.04, "density_g_per_cm3": 7.39, "volume_Å3_per_atom": 18.31, "magnetic_order": "none", "dimensions_of_bonding": 3, "is_polar": false, "nearest_neighbours_Å": {"Ru–As": 2.4, "As–As": 2.41}, "neighbours": {"Ru1 and Ru2": "6 As at 2.40 to 2.58 Å and 1 Ru at 2.94 to 3.02 Å [RuAs₆ octahedron, angles 73 to 110°]", "As1 and As4": "3 As at 2.41 to 2.45 Å and 1 Ru at 2.40 to 2.50 Å", "As2": "3 Ru (1 at 2.43, 1 at 2.47 and 1 at 2.53 Å) and 1 As at 2.44 Å", "As3 and As6": "2 As at 2.41 to 2.46 Å and 2 Ru at 2.48 to 2.53 Å", "As5": "1 As at 2.45 Å and 3 Ru (1 at 2.47, 1 at 2.51 and 1 at 2.58 Å)"}, "lowest_mixture_of_other_formulas": [{"formula": "RuAs2", "space_group": "Pnnm", "share_of_atoms": 0.75, "formation_energy_eV_per_atom": -0.451, "structure_is_from": "the Materials Project"}, {"formula": "As", "share_of_atoms": 0.25}], "energy_above_that_mixture_meV_per_atom": 27}, "structure": {"cell": {"a": 6.222, "b": 6.33, "c": 8.641, "alpha": 111.36, "beta": 97.19, "gamma": 106.86}, "sites": [["Ru", "2i", 0.2214, 0.088, 0.4585], ["Ru", "2i", 0.2784, 0.8077, 0.8712], ["As", "2i", 0.1463, 0.3673, 0.154], ["As", "2i", 0.175, 0.0609, 0.7266], ["As", "2i", 0.1888, 0.5029, 0.5658], ["As", "2i", 0.3029, 0.4811, 0.9427], ["As", "2i", 0.3312, 0.0847, 0.1795], ["As", "2i", 0.3526, 0.739, 0.4153]], "relaxed_in": "r²SCAN", "before_relaxation": {"source": "a guess, made by putting other elements into another crystal's structure, and relaxing or resizing it with learned potentials", "space_group": "P-1", "cell": {"a": 6.244, "b": 6.314, "c": 8.638, "alpha": 111.39, "beta": 96.94, "gamma": 106.79}, "sites": [["Ru", "2i", 0.2206, 0.0866, 0.4564], ["Ru", "2i", 0.2783, 0.8041, 0.8694], ["As", "2i", 0.1408, 0.364, 0.1517], ["As", "2i", 0.1699, 0.0563, 0.7235], ["As", "2i", 0.1878, 0.4997, 0.5649], ["As", "2i", 0.305, 0.4819, 0.9421], ["As", "2i", 0.3319, 0.0821, 0.1781], ["As", "2i", 0.3531, 0.7396, 0.4143]]}}, "notes_on_the_results": {"notes": ["Through its 6 As, Ru1 shares edges with 2 Ru, and corners with 5 Ru (Ru–As–Ru 119 to 142°). Through its 6 As, Ru2 shares an edge with 1 Ru, and corners with 5 Ru (Ru–As–Ru 119 to 142°).", "The relaxed crystal is itself among the listed phases, one built by analogy with a form of RuP₃.", "No moments survive from a start with parallel spins.", "The band gap is indirect, from Γ to a point near k = (0.33, −0.55, 0.35). The least direct gap lies at a point near k = (0.3, −0.52, 0.29). Here k is in the reciprocal axes of the conventional cell.", "At its size, the gap in r²SCAN is typically 20 to 40% too narrow, by our tests, and can be under half the real one."]}, "run_times": {"relaxation_and_ground_state": ["The learned potential PET-MAD, first guess at the structure, which DFT may not use (16 atoms): 17 s on 4 vCPUs (Intel Xeon).", "r²SCAN single point, 3 runs (16 atoms): from 13 s (40 k-points, spin-polarised) to 18 s (144 k-points) on 16 vCPUs (AMD EPYC), summing to 45 s.", "r²SCAN relaxation (16 atoms, 75 k-points, 6 steps): 19 s on 16 vCPUs (AMD EPYC).", "r²SCAN single point with band energies, 3 runs (16 atoms, 100 k-points): from 13 s (bands at 15 k-points) to 34 s (bands at 245 k-points) on 16 vCPUs (AMD EPYC), summing to 62 s.", "Together these used 35 vCPU-minutes."]}}